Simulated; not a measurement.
{"material": "amorphous SiO₂/largely crystalline HfO₂ with an oxide layer of 75% Mo and 25% Tc", "family": "dipole layers between amorphous silica and largely crystalline hafnia", "design": {"dopant": "Tc", "codopant": "Mo", "share": 75}, "added_cations_1e14_per_cm2": {"Mo": 5.44, "Tc": 1.81}, "method": "Learned potentials made this structure. NEP89 quenched the two films, and PET-MAD relaxed them, and then, with every mass set to 25 u, melted the middle of the stack at 5000 K, held it at 3200 K for 4.5 ps, cooled it to 1400 K in 9 ps and then to 100 K, and relaxed it. r²SCAN at 500 eV (PAW, Γ point, dipole correction) then relaxed it for up to 12 steps, towards 0.12 eV/Å. Atoms tagged 0 stayed where the potentials put them, and those tagged 2 moved as one body. The undoped stacks' and crystalline oxides' values were calculated beforehand in the DFT code, with the same PAW files. A threshold shift is the vacuum step of a blank, which is the same stack with a layer of HfO₂, less this stack's. In trials with Tc alone, no chain of bonds joined the silica to the hafnia in 8 of 11 cells. The shift of such a cell is that of two separate faces with the oxide between them, and not of a bonded gate stack.", "check_against_measurements": "This method missed its check: for six elements, differences between mean shifts were 0.32 V off, where 0.25 was allowed and predicting no change gives 0.44. That supports a large change's direction, and not its size. The other quantities are unchecked. No measured shift was compared for Mo. No measured shift was compared for Tc.", "limits": "There is no silicon channel, gate metal or fixed charge, and the layer was put at the interface by hand. The potentials have no explicit long-range electrostatics. PET-MAD's energies favour large dipoles more than r²SCAN's do, so it probably exaggerates differences between layers. The slab's free faces can set its gap. The melt's height is fixed by an assumed volume for each oxide, which the added thickness mostly repeats.", "note": "This is one small glass. Its step scatters from glass to glass by 0.6 to 1.2 V, depending on the layer, so only the mean of many is a prediction. A state's shares are as the DFT code divides it among the atoms, and another division would give other shares.", "zero_of_the_shifts": "The blank only adds HfO₂ to HfO₂, which should shift nothing, yet its vacuum step lies 0.26 ± 0.05 V from that of the stack with no layer, for an unknown cause. So the zero of these shifts is unsure by about that much, and those from the blank were mostly more negative than the measured ones.", "left_out_of_the_mean_because": "the gap was under 0.2 eV", "r2SCAN": {"vacuum_step_hafnia_less_silica_eV": -3.818, "slab_gap_eV": 0.027, "highest_filled_state_shares": {"Si": 0.04, "O": 0.96, "Hf": 0.0, "Mo": 0.0, "Tc": 0.0}, "lowest_empty_state_shares": {"Si": 0.0, "O": 0.44, "Hf": 0.02, "Mo": 0.2, "Tc": 0.33}, "threshold_shift_V": 2.658, "largest_force_left_eV_per_angstrom": 0.085, "dopants": {"Mo": {"effective_coordination_number": 3.87, "oxygen_bond_angstrom": 1.784, "share_of_its_oxygens_on_Si": 0.18, "share_of_its_oxygens_on_Hf": 0.45}, "Tc": {"effective_coordination_number": 3.89, "oxygen_bond_angstrom": 1.717, "share_of_its_oxygens_on_Si": 0.0, "share_of_its_oxygens_on_Hf": 0.25}}, "Si_O_Si_bridges": 47, "oxygens_on_one_Si": 4, "O_O_bonds": 0}, "structure_from_the_learned_potentials": {"cell_angstrom": [10.5, 10.5, 32.0], "elements": "Si Si O O Si O Si O Si Si O O O O O O Si O O Si O O Si O O O O O Si O O O O Si O O Si Si O O Si O Si Si O O Si Si O O O O O O Si O O O O O O O Si O O Si O Si Si O O Si O O O O O O Hf O Hf O O O Hf O O O O O O O Hf O O Hf O O O Hf O Hf Hf Hf Hf O Hf O Hf Hf O Hf O O O O O Hf O O Hf Hf O O Hf Hf O O O O O O O O O Hf Hf O O O Hf O Hf Hf O O O Mo Tc O O O O Tc O O O O O O O O O O O Mo O O O Mo Mo O Mo O O O Mo", "tags": "010100001110000111011110010011111110011000011100010101100011100111101110222111122111211111221222111121221221211221212112212121111211122211211112111111111111111111111111111111111", "positions_angstrom": [[4.026, 0.804, 6.383], [8.126, 3.597, 12.171], [7.85, 9.579, 5.537], [7.723, 6.11, 10.237], [6.425, 9.243, 6.294], [7.815, 1.216, 8.751], [9.622, 6.257, 6.212], [5.628, 2.714, 9.03], [4.61, 7.728, 11.25], [2.872, 2.298, 11.082], [1.146, 5.517, 12.4], [0.784, 2.546, 5.692], [5.471, 4.987, 5.743], [0.204, 5.222, 5.512], [9.85, 6.064, 7.831], [5.829, 7.805, 9.896], [6.829, 1.979, 9.824], [3.51, 7.588, 9.989], [6.724, 6.075, 7.804], [6.396, 6.404, 9.349], [0.229, 4.51, 10.12], [3.601, 3.596, 10.442], [0.599, 4.164, 11.689], [9.876, 7.841, 5.865], [8.093, 5.905, 5.703], [4.555, 9.299, 11.732], [2.8, 4.302, 5.631], [1.184, 4.244, 7.705], [7.299, 6.429, 11.796], [6.1, 0.91, 10.742], [1.412, 6.635, 8.947], [2.036, 1.684, 9.815], [7.451, 2.601, 13.267], [4.67, 3.983, 9.321], [5.397, 5.257, 9.909], [3.598, 0.368, 7.916], [8.024, 10.09, 8.66], [1.817, 6.998, 12.348], [5.788, 6.871, 12.131], [4.524, 2.376, 6.227], [1.084, 0.961, 5.995], [5.212, 10.276, 5.91], [9.383, 9.387, 6.107], [8.129, 9.2, 11.724], [9.729, 3.593, 12.335], [3.814, 1.214, 11.74], [1.238, 4.073, 6.093], [2.177, 0.593, 8.705], [4.113, 4.438, 7.884], [5.393, 0.867, 13.524], [6.049, 7.687, 5.896], [3.396, 7.068, 12.381], [2.629, 0.649, 5.514], [8.362, 9.528, 10.155], [6.336, 1.937, 14.178], [6.734, 9.429, 7.897], [9.28, 9.691, 7.712], [1.032, 0.646, 7.583], [7.69, 3.052, 10.705], [1.675, 2.977, 11.962], [1.157, 7.888, 11.164], [10.432, 10.447, 5.414], [4.257, 4.004, 6.326], [6.91, 9.894, 12.423], [7.624, 5.067, 12.6], [1.974, 7.968, 9.741], [9.563, 9.68, 12.621], [0.467, 5.274, 8.725], [5.299, 0.204, 11.985], [8.321, 7.646, 12.126], [1.869, 9.524, 9.259], [6.55, 6.152, 6.21], [5.546, 9.82, 25.774], [8.011, 8.401, 24.432], [2.996, 9.944, 25.888], [6.535, 10.185, 22.175], [2.926, 8.292, 15.801], [7.942, 2.064, 22.636], [1.263, 10.174, 19.366], [0.019, 9.972, 25.931], [9.847, 1.397, 25.578], [1.032, 6.526, 19.662], [0.186, 8.368, 23.769], [9.418, 3.827, 21.413], [9.614, 4.735, 25.445], [0.257, 1.167, 23.842], [4.714, 9.401, 17.485], [1.596, 6.721, 22.163], [7.152, 1.36, 15.509], [0.31, 4.906, 23.743], [3.107, 6.601, 25.815], [8.035, 4.549, 24.261], [8.032, 10.153, 20.115], [0.611, 3.06, 25.724], [8.48, 6.427, 25.906], [6.767, 10.005, 24.205], [0.76, 3.664, 19.575], [0.895, 1.222, 20.613], [9.6, 6.349, 21.417], [6.012, 8.2, 21.524], [5.575, 1.345, 23.969], [4.533, 4.7, 21.901], [4.25, 8.283, 25.326], [1.94, 3.056, 24.199], [7.927, 5.186, 21.082], [2.763, 8.31, 23.912], [1.652, 10.007, 24.281], [6.377, 9.083, 19.616], [4.302, 1.097, 25.578], [9.823, 1.782, 21.989], [4.199, 9.125, 20.77], [9.672, 8.076, 25.483], [0.42, 6.487, 25.787], [5.377, 4.936, 23.784], [2.841, 4.848, 23.971], [4.086, 2.606, 21.833], [5.828, 1.787, 26.586], [2.44, 2.57, 20.562], [6.605, 6.226, 19.615], [8.698, 3.007, 26.287], [6.976, 6.375, 24.388], [0.669, 4.986, 21.51], [8.086, 0.917, 24.857], [4.449, 6.693, 21.584], [4.37, 4.984, 25.48], [10.068, 8.385, 21.569], [8.962, 1.68, 19.975], [9.382, 10.319, 21.923], [1.234, 2.988, 22.262], [3.526, 3.061, 25.649], [9.937, 9.346, 19.607], [8.082, 8.364, 21.143], [6.379, 3.895, 21.5], [5.599, 6.813, 25.762], [2.78, 1.192, 24.057], [1.734, 6.511, 24.217], [6.128, 1.841, 21.95], [5.503, 8.319, 23.638], [6.058, 4.34, 26.266], [1.494, 9.096, 21.138], [4.889, 10.439, 19.241], [6.278, 1.133, 20.096], [2.843, 7.588, 20.65], [6.888, 2.854, 25.347], [3.895, 6.716, 19.012], [1.207, 0.427, 17.392], [3.282, 3.545, 17.122], [5.319, 5.573, 18.592], [0.71, 6.464, 17.882], [2.454, 8.613, 18.666], [9.602, 10.201, 15.521], [3.115, 0.947, 19.509], [8.035, 0.009, 18.012], [1.693, 0.947, 15.76], [4.667, 4.307, 19.609], [3.37, 1.259, 15.768], [1.126, 7.798, 13.67], [2.659, 4.64, 21.003], [0.906, 2.356, 15.368], [5.327, 3.024, 14.935], [0.033, 7.872, 17.255], [5.181, 1.523, 17.7], [5.911, 4.26, 17.352], [8.259, 4.362, 19.136], [4.996, 6.637, 16.916], [9.542, 3.134, 19.012], [2.209, 6.192, 17.096], [6.99, 6.464, 22.358], [1.378, 10.247, 14.541], [4.796, 2.907, 16.701], [10.268, 8.915, 14.083], [9.56, 2.489, 17.461], [3.717, 7.948, 17.237], [7.046, 9.045, 15.868], [9.2, 7.789, 14.682], [10.165, 5.182, 17.538], [7.953, 10.391, 16.252]]}, "structure_after_r2SCAN": {"cell_angstrom": [10.5, 10.5, 32.0], "elements": "Si Si O O Si O Si O Si Si O O O O O O Si O O Si O O Si O O O O O Si O O O O Si O O Si Si O O Si O Si Si O O Si Si O O O O O O Si O O O O O O O Si O O Si O Si Si O O Si O O O O O O Hf O Hf O O O Hf O O O O O O O Hf O O Hf O O O Hf O Hf Hf Hf Hf O Hf O Hf Hf O Hf O O O O O Hf O O Hf Hf O O Hf Hf O O O O O O O O O Hf Hf O O O Hf O Hf Hf O O O Mo Tc O O O O Tc O O O O O O O O O O O Mo O O O Mo Mo O Mo O O O Mo", "tags": "010100001110000111011110010011111110011000011100010101100011100111101110222111122111211111221222111121221221211221212112212121111211122211211112111111111111111111111111111111111", "positions_angstrom": [[4.026, 0.804, 6.383], [8.149, 3.613, 12.175], [7.85, 9.579, 5.537], [7.728, 6.19, 10.241], [6.425, 9.243, 6.294], [7.815, 1.216, 8.751], [9.622, 6.257, 6.212], [5.628, 2.714, 9.03], [4.62, 7.749, 11.278], [2.864, 2.313, 11.068], [1.144, 5.551, 12.449], [0.784, 2.546, 5.692], [5.471, 4.987, 5.743], [0.204, 5.222, 5.512], [9.85, 6.064, 7.831], [5.784, 7.803, 9.884], [6.832, 1.981, 9.818], [3.498, 7.578, 10.041], [6.724, 6.075, 7.804], [6.391, 6.401, 9.34], [0.249, 4.538, 10.143], [3.597, 3.604, 10.427], [0.621, 4.195, 11.702], [9.876, 7.841, 5.865], [8.093, 5.905, 5.703], [4.59, 9.316, 11.768], [2.8, 4.302, 5.631], [1.184, 4.244, 7.705], [7.328, 6.471, 11.807], [6.104, 0.919, 10.75], [1.415, 6.635, 8.965], [2.022, 1.681, 9.824], [7.529, 2.622, 13.321], [4.675, 3.984, 9.31], [5.427, 5.24, 9.926], [3.598, 0.368, 7.916], [8.024, 10.09, 8.66], [1.832, 7.024, 12.365], [5.816, 6.91, 12.136], [4.524, 2.376, 6.227], [1.084, 0.961, 5.995], [5.212, 10.276, 5.91], [9.383, 9.387, 6.107], [8.134, 9.252, 11.754], [9.75, 3.618, 12.346], [3.805, 1.227, 11.732], [1.238, 4.073, 6.093], [2.177, 0.593, 8.705], [4.113, 4.438, 7.884], [5.367, 0.966, 13.53], [6.049, 7.687, 5.896], [3.415, 7.071, 12.411], [2.629, 0.649, 5.514], [8.334, 9.533, 10.174], [6.397, 1.942, 14.194], [6.734, 9.429, 7.897], [9.28, 9.691, 7.712], [1.032, 0.646, 7.583], [7.68, 3.046, 10.734], [1.701, 3.013, 11.98], [1.166, 7.898, 11.183], [10.432, 10.447, 5.414], [4.257, 4.004, 6.326], [6.953, 9.976, 12.494], [7.638, 5.087, 12.585], [1.963, 7.972, 9.741], [9.614, 9.747, 12.612], [0.467, 5.274, 8.725], [5.282, 0.256, 11.993], [8.325, 7.697, 12.176], [1.88, 9.524, 9.272], [6.55, 6.152, 6.21], [5.78, 10.268, 25.907], [8.245, 8.849, 24.564], [3.23, 10.391, 26.02], [6.706, 10.618, 22.325], [3.114, 8.716, 15.934], [8.183, 2.486, 22.742], [1.51, 10.56, 19.497], [0.253, 10.419, 26.063], [10.081, 1.845, 25.71], [1.318, 6.795, 19.8], [0.423, 8.787, 23.911], [9.655, 4.269, 21.543], [9.848, 5.182, 25.577], [0.483, 1.618, 23.982], [4.896, 9.8, 17.628], [1.869, 7.106, 22.304], [7.169, 1.257, 15.5], [0.541, 5.356, 23.891], [3.341, 7.049, 25.948], [8.269, 4.997, 24.393], [8.292, 10.573, 20.178], [0.845, 3.508, 25.857], [8.714, 6.874, 26.038], [7.001, 10.453, 24.337], [1.019, 3.912, 19.708], [1.218, 1.529, 20.895], [9.846, 6.789, 21.517], [6.24, 8.649, 21.646], [5.809, 1.792, 24.101], [4.779, 5.12, 22.002], [4.484, 8.731, 25.458], [2.174, 3.504, 24.331], [8.168, 5.619, 21.183], [2.997, 8.758, 24.044], [1.886, 10.454, 24.414], [6.611, 9.534, 19.726], [4.536, 1.545, 25.711], [10.075, 2.211, 22.088], [4.432, 9.532, 20.854], [9.906, 8.524, 25.615], [0.654, 6.934, 25.919], [5.608, 5.37, 23.915], [3.075, 5.296, 24.103], [4.345, 3.009, 21.961], [6.062, 2.235, 26.719], [2.675, 2.936, 20.705], [6.868, 6.653, 19.712], [8.932, 3.454, 26.419], [7.21, 6.823, 24.52], [0.917, 5.402, 21.624], [8.32, 1.364, 24.989], [4.697, 7.107, 21.713], [4.604, 5.432, 25.612], [10.277, 8.825, 21.702], [9.312, 2.07, 20.063], [9.586, 10.749, 22.063], [1.466, 3.436, 22.409], [3.76, 3.509, 25.781], [10.183, 9.733, 19.762], [8.289, 8.802, 21.261], [6.627, 4.335, 21.634], [5.833, 7.261, 25.894], [3.014, 1.64, 24.189], [1.968, 6.958, 24.35], [6.37, 2.267, 22.059], [5.733, 8.748, 23.784], [6.292, 4.787, 26.399], [1.724, 9.447, 21.262], [5.142, 10.89, 19.33], [6.558, 1.566, 20.214], [3.089, 7.976, 20.762], [7.122, 3.302, 25.479], [4.152, 7.105, 19.137], [1.29, 0.661, 17.492], [3.495, 3.833, 17.095], [5.586, 6.0, 18.669], [0.952, 6.73, 18.028], [2.634, 8.961, 18.801], [9.732, 10.328, 15.563], [3.329, 1.346, 19.578], [8.301, 0.387, 18.104], [1.8, 1.095, 15.83], [4.957, 4.725, 19.699], [3.468, 1.367, 15.896], [1.226, 7.895, 13.705], [2.914, 5.019, 21.12], [1.076, 2.534, 15.425], [5.503, 3.115, 15.007], [0.103, 8.082, 17.499], [5.444, 1.928, 17.812], [6.122, 4.681, 17.375], [8.453, 4.712, 19.264], [5.193, 7.054, 17.009], [9.783, 3.543, 19.035], [2.453, 6.572, 17.211], [7.24, 6.898, 22.491], [1.48, 10.417, 14.584], [5.061, 3.286, 16.77], [10.39, 9.054, 14.062], [9.692, 2.849, 17.513], [3.913, 8.341, 17.355], [7.354, 9.012, 16.272], [9.302, 7.964, 14.69], [10.491, 5.348, 17.737], [8.134, 10.484, 16.378]]}, "run_times": ["melt and quench of 2 cells with the learned potential PET-MAD, 64 runs (177 atoms): 2,484 to 8,202 s each on 4 vCPUs (AMD EPYC, Intel Xeon).", "r²SCAN relaxation, 128 runs (177 atoms): 149 to 1,150 s each on 16 vCPUs (AMD EPYC, Intel Xeon).", "HSE06 single point, 4 runs (177 atoms): 838 to 1,922 s each on 16 vCPUs (AMD EPYC, Intel Xeon)."]}